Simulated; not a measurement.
{"formula": "AgRhPuO6", "space_group": "C2/c", "property": "orbital make-up of the electronic states", "method": {"name": "r²SCAN, with Löwdin's projections of the states", "program": "our DFT code", "known_error": "In our tests on 61 crystals, our DFT code and VASP agreed within 0.05 eV on a centre and 1 point on a share nine times in ten, but another choice of orbitals often changes a share by 10 to 60% of itself, and typically moves a centre by 0.1 eV, or by 0.3 for an early metal's d and 0.7 for a metal's p."}, "notes": ["Our DFT code projects the states on free atoms' orbitals, made orthogonal by Löwdin's method, and our own script averages over energy, so counts and shares are approximate.", "A shell's centre is the mean energy of the middle 80% of its filled states, over all its element's atoms, and its marks are the means around their 10% and 90% points. Its count includes its share of the bonds, so a formally empty shell has one too.", "What a shell has below the lowest energy that is counted, as in the 2s bands of N, O and F, is left out, so its count can be short.", "Energies are from the Fermi level, and states are counted down to −12 eV. A shell may have gaps between its marks, so its centre is a mean and needn't be a level. Weight in a distant band can pull a mark far out, and the centre too.", "In reality the 5f states of Pu are much changed by spin–orbit coupling and by correlation, which are left out, so their figures are only a rough guide.", "Densities of states are of both spins, and are converged to about 5%, except beside narrow peaks and in dips. Those at the Fermi level are averaged over about 0.1 eV, so beside a steep edge they take in its tail.", "The rest of the states lies in shells that aren't named, such as most elements' outer s, or in no orbital, as between the atoms. Most metals' empty p shells aren't projected on, so their neighbours' counts and shares take in part of that weight.", "The d shell of Pu is wide enough to take in part of the neighbours' states, so its weight in the filled states and at the Fermi level can be too high.", "The remaining notes are on the crystal's structure and ground state.", "A partly filled 5f shell has several states in r²SCAN, and a calculation can end in one that is up to 0.1 eV per atom above the lowest, with another gap and another ranking of the magnetic orders. An order of the 5f electrons can distort a crystal far more here than it really does: in our tests it strained a cubic one by 3.5%.", "r²SCAN puts the filled 5f levels of plutonium too high and the empty ones too low, which can close a gap, and then makes its magnetic order unreliable.", "Without a U, r²SCAN can turn an insulating oxide or halide with moments into a metal.", "r²SCAN can give a metal moments that are too large, or that the real one lacks, and can choose the wrong order."], "caution": "The crystal's structure or ground state is in some doubt; see the notes after the results.", "structure": {"cell": {"a": 5.153, "b": 9.19, "c": 9.789, "beta": 91.19}, "sites": [["Ag", "4a", 0, 0, 0], ["Rh", "4e", 0, 0.3596, 0.25], ["Pu", "4e", 0, 0.6882, 0.25], ["O", "8f", 0.1559, 0.4827, 0.862], ["O", "8f", 0.1852, 0.2012, 0.3579], ["O", "8f", 0.1861, 0.1557, 0.8656]], "relaxed_in": "r²SCAN", "starting_structure": "a calculated one from the Alexandria database"}, "values": {"filled_shells": {"Ag 4d": {"electrons_per_atom": 9.5, "centre_eV": -2.95, "lower_mark_eV": -5.3, "upper_mark_eV": -1.3}, "Rh 4d": {"electrons_per_atom": 7.1, "centre_eV": -3.41, "lower_mark_eV": -6.4, "upper_mark_eV": -0.6}, "Pu 6d": {"electrons_per_atom": 1.5, "centre_eV": -5.12, "lower_mark_eV": -6.5, "upper_mark_eV": -2.3}, "Pu 5f": {"electrons_per_atom": 4.8, "centre_eV": -2.67, "lower_mark_eV": -4.9, "upper_mark_eV": -0.9}, "O 2p": {"electrons_per_atom": 4.6, "centre_eV": -4.01, "lower_mark_eV": -6.2, "upper_mark_eV": -1.5}}, "states_at_the_fermi_level_per_eV_per_atom": 0.34, "mean_states_per_eV_per_atom_in_ranges_from_the_fermi_level": {"−1.5 to 0 eV": 0.5, "−0.3 to 0 eV": 0.41, "0 to 0.3 eV": 0.29, "0 to 1.5 eV": 0.64}, "shares_at_the_fermi_level_percent": {"O 2p": 38, "Ag 4d": 21, "Rh 4d": 20, "Pu 5f": 17, "Pu 6d": 1, "the rest": 4}, "states_at_the_fermi_level_per_eV_per_atom_of_its_element": {"Ag 4d": 0.62, "Rh 4d": 0.6, "Pu 6d": 0.016, "Pu 5f": 0.52, "O 2p": 0.19}}, "ground_state": {"method": "r²SCAN", "program": "our DFT code", "energy_above_hull_meV_per_atom": 94, "magnetic_order": "ferromagnetic", "kind_of_order_is_decided_in_this_method": false}, "notes_on_the_results": {"notes": ["Within 1.5 eV of the Fermi level the density of states, per eV and atom and averaged over about 0.1 eV, is highest (1.15) at +0.85 eV. It stays above half of that from +0.53 to +1.38 eV. Within 1.5 eV of the Fermi level it is lowest (0.19) at +0.35 eV.", "The remaining notes are on the crystal's structure and ground state.", "The crystal's relaxation began in space group P-31c with 18 atoms in the primitive cell, and didn't keep that symmetry.", "The ground state's moments on plutonium are the spins alone, without the orbital moments that spin–orbit coupling brings. The real moments on plutonium, and their order, may be quite different, or they may vanish.", "The magnetic order is undecided, since the lowest states are too close to rank with confidence."]}, "run_times": {"this_property": ["Our DFT code, r²SCAN single point with density of states (36 atoms, 112 k-points, 637-point k-mesh for the density of states, spin-polarised): 18 min on 16 vCPUs (Intel Xeon)."]}}